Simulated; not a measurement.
{"material": "amorphous Sm₀.₉Al₀.₁O₁.₅ on GaN", "family": "amorphous insulators on GaN and silicon carbide", "design": {"channel": "GaN", "host": "Sm", "guest": "Al", "share": 0.1, "nitrogen": 0}, "what": "one periodic stack of amorphous Sm₀.₉Al₀.₁O₁.₅ and GaN(0001), with two interfaces", "formula": "Al4Ga120Sm36H18N120O69", "method": "Quenched from the melt with the learned potential PET-MAD, and partly relaxed in r²SCAN (our DFT code) with the channel's inner planes held. The barriers use this stack's line-up, HSE06 edges for the channel, and dielectric-dependent PBE0 edges for the vibrating glass. The channel is two mirrored halves, whose backs are capped with hydrogen and face each other across a gap.", "check_against_measurements": {"summary": "Barriers for holes were compared with 18 photoemission values from three groups, mostly of simple oxides on GaN. A change of insulator within one group's values was 0.63 eV off, against 1.03 eV for predicting no change, but among the metal oxides alone it was hardly better than predicting no change. Barriers for electrons failed the same check (1.6 eV off, no better than no change), and oxynitrides, the interface's own dipole and the other properties are unchecked.", "properties": {"barrier for holes": {"bar": "missed, with an error in a change of 0.63 eV, where 0.5 was allowed and predicting no change gives 1.03", "least_change_taken_as_resolved": "0.65 eV"}}, "failed": {"barrier for electrons": "an error in a change of 1.63 eV, against a bar of 0.50 and 1.60 for predicting no change"}}, "known_limit": "Against 12 measured cases on GaN and SiC, ten of this method's conduction edges were within about 0.8 eV, as often high as low. MgO's was about 3 eV too low, and that of an oxide of Al and Ti 1.5 eV too high. So a change in the barrier for electrons between insulators was no better than predicting none. Where our DFT code holds a lanthanide's 4f shell in the core, it uses pslibrary's PAW files with an added f projector. That projector was set by agreement with VASP, so a repeat in VASP isn't wholly independent.", "caveats": ["The learned potential treated Sm as Y. DFT has Sm with its 4f shell in the core, so the edges leave out any 4f levels.", "By our own rule, a cell is partly crystallised if its cations' strongest Bragg peak is over half a perfect crystal's. Glassy ones have 0.15 to 0.4 of it, and some lie between.", "The hybrid's gaps of these glasses can miss those of real films by about 2 eV either way. Silica's is 9.9 eV against a measured 8.9 (Afanas'ev and Stesmans, 2000), and MgO's barriers on GaN are 2.3 eV for holes and 0.1 for electrons, against a measured 1.2 and 2.8 (Supardan and colleagues, 2019)."], "quench_ps": 13.8, "partly_crystallised": false, "strongest_bragg_peak_of_the_cations": 0.321, "barriers_ev": {"electrons": 1.541, "holes": 0.639}, "r2scan_gap_at_one_k_point_ev": 2.212, "largest_force_left_ev_angstrom": 0.073, "structure_from_learned_potential": {"lattice_angstrom": [[9.567, 5.524, 0.0], [-9.567, 5.524, 0.0], [0.0, 0.0, 45.497]], "sites_fractional": [["Ga", 0.0053, 0.5025, 0.617], ["Ga", 0.1701, 0.8387, 0.6178], ["Ga", 0.0012, 0.0018, 0.6073], ["Ga", 0.1557, 0.3272, 0.6169], ["Ga", 0.3464, 0.6743, 0.6165], ["Ga", 0.333, 0.1713, 0.6184], ["Ga", 0.4944, 0.4972, 0.6183], ["Ga", 0.6706, 0.836, 0.6191], ["Ga", 0.4998, 0.0041, 0.6177], ["Ga", 0.6704, 0.3361, 0.6151], ["Ga", 0.8348, 0.664, 0.617], ["Ga", 0.827, 0.1685, 0.6194], ["N", 0.1734, 0.6728, 0.6034], ["N", 0.3324, 0.0043, 0.6033], ["N", 0.1688, 0.168, 0.6012], ["N", 0.3278, 0.4962, 0.6034], ["N", 0.5104, 0.8426, 0.6023], ["N", 0.5006, 0.3357, 0.6029], ["N", 0.6663, 0.6656, 0.6044], ["N", 0.8341, 0.0031, 0.6029], ["N", 0.6655, 0.1671, 0.602], ["N", 0.839, 0.5037, 0.602], ["N", 0.9999, 0.8325, 0.6026], ["N", 0.9934, 0.3309, 0.6026], ["Ga", 0.1678, 0.6673, 0.5603], ["Ga", 0.3337, 0.0009, 0.5603], ["Ga", 0.1698, 0.1693, 0.5583], ["Ga", 0.3328, 0.4996, 0.5602], ["Ga", 0.5015, 0.8352, 0.5598], ["Ga", 0.5001, 0.3339, 0.5601], ["Ga", 0.6661, 0.6664, 0.5607], ["Ga", 0.8305, 0.0006, 0.5592], ["Ga", 0.6665, 0.1662, 0.5598], ["Ga", 0.8342, 0.5001, 0.5595], ["Ga", 0.0002, 0.8308, 0.5587], ["Ga", 0.9984, 0.3326, 0.56], ["N", 0.0, 0.5, 0.5455], ["N", 0.1667, 0.8333, 0.5455], ["N", 0.0, 0.0, 0.5455], ["N", 0.1667, 0.3333, 0.5455], ["N", 0.3333, 0.6667, 0.5455], ["N", 0.3333, 0.1667, 0.5455], ["N", 0.5, 0.5, 0.5455], ["N", 0.6667, 0.8333, 0.5455], ["N", 0.5, 0.0, 0.5455], ["N", 0.6667, 0.3333, 0.5455], ["N", 0.8333, 0.6667, 0.5455], ["N", 0.8333, 0.1667, 0.5455], ["Ga", 0.0, 0.5, 0.5025], ["Ga", 0.1667, 0.8333, 0.5025], ["Ga", 0.0, 0.0, 0.5025], ["Ga", 0.1667, 0.3333, 0.5025], ["Ga", 0.3333, 0.6667, 0.5025], ["Ga", 0.3333, 0.1667, 0.5025], ["Ga", 0.5, 0.5, 0.5025], ["Ga", 0.6667, 0.8333, 0.5025], ["Ga", 0.5, 0.0, 0.5025], ["Ga", 0.6667, 0.3333, 0.5025], ["Ga", 0.8333, 0.6667, 0.5025], ["Ga", 0.8333, 0.1667, 0.5025], ["N", 0.1667, 0.6667, 0.4884], ["N", 0.3333, 1.0, 0.4884], ["N", 0.1667, 0.1667, 0.4884], ["N", 0.3333, 0.5, 0.4884], ["N", 0.5, 0.8333, 0.4884], ["N", 0.5, 0.3333, 0.4884], ["N", 0.6667, 0.6667, 0.4884], ["N", 0.8333, 1.0, 0.4884], ["N", 0.6667, 0.1667, 0.4884], ["N", 0.8333, 0.5, 0.4884], ["N", 0.0, 0.8333, 0.4884], ["N", 1.0, 0.3333, 0.4884], ["Ga", 0.1667, 0.6667, 0.4454], ["Ga", 0.3333, 1.0, 0.4454], ["Ga", 0.1667, 0.1667, 0.4454], ["Ga", 0.3333, 0.5, 0.4454], ["Ga", 0.5, 0.8333, 0.4454], ["Ga", 0.5, 0.3333, 0.4454], ["Ga", 0.6667, 0.6667, 0.4454], ["Ga", 0.8333, 1.0, 0.4454], ["Ga", 0.6667, 0.1667, 0.4454], ["Ga", 0.8333, 0.5, 0.4454], ["Ga", 0.0, 0.8333, 0.4454], ["Ga", 1.0, 0.3333, 0.4454], ["N", 0.0, 0.5, 0.4314], ["N", 0.1667, 0.8333, 0.4314], ["N", 0.0, 0.0, 0.4314], ["N", 0.1667, 0.3333, 0.4314], ["N", 0.3333, 0.6667, 0.4314], ["N", 0.3333, 0.1667, 0.4314], ["N", 0.5, 0.5, 0.4314], ["N", 0.6667, 0.8333, 0.4314], ["N", 0.5, 0.0, 0.4314], ["N", 0.6667, 0.3333, 0.4314], ["N", 0.8333, 0.6667, 0.4314], ["N", 0.8333, 0.1667, 0.4314], ["Ga", 0.0, 0.5, 0.3883], ["Ga", 0.1667, 0.8333, 0.3883], ["Ga", 0.0, 0.0, 0.3883], ["Ga", 0.1667, 0.3333, 0.3883], ["Ga", 0.3333, 0.6667, 0.3883], ["Ga", 0.3333, 0.1667, 0.3883], ["Ga", 0.5, 0.5, 0.3883], ["Ga", 0.6667, 0.8333, 0.3883], ["Ga", 0.5, 0.0, 0.3883], ["Ga", 0.6667, 0.3333, 0.3883], ["Ga", 0.8333, 0.6667, 0.3883], ["Ga", 0.8333, 0.1667, 0.3883], ["N", 0.1667, 0.6667, 0.3743], ["N", 0.3333, 1.0, 0.3743], ["N", 0.1667, 0.1667, 0.3743], ["N", 0.3333, 0.5, 0.3743], ["N", 0.5, 0.8333, 0.3743], ["N", 0.5, 0.3333, 0.3743], ["N", 0.6667, 0.6667, 0.3743], ["N", 0.8333, 1.0, 0.3743], ["N", 0.6667, 0.1667, 0.3743], ["N", 0.8333, 0.5, 0.3743], ["N", 0.0, 0.8333, 0.3743], ["N", 1.0, 0.3333, 0.3743], ["H", 0.3333, 1.0, 0.3519], ["H", 0.1667, 0.1667, 0.3519], ["H", 0.3333, 0.5, 0.3519], ["H", 0.5, 0.8333, 0.3519], ["H", 0.6667, 0.6667, 0.3519], ["H", 0.6667, 0.1667, 0.3519], ["H", 0.8333, 0.5, 0.3519], ["H", 0.0, 0.8333, 0.3519], ["H", 1.0, 0.3333, 0.3519], ["Ga", 0.007, 0.4984, 0.999], ["Ga", 0.1729, 0.833, 0.9985], ["Ga", 0.001, 0.9981, 0.0077], ["Ga", 0.1682, 0.3332, 0.0002], ["Ga", 0.3378, 0.6678, 0.0007], ["Ga", 0.3367, 0.167, 0.9987], ["Ga", 0.4964, 0.4946, 0.0003], ["Ga", 0.6663, 0.8233, 0.0017], ["Ga", 0.506, 0.9988, 0.9991], ["Ga", 0.6779, 0.3338, 0.9992], ["Ga", 0.8339, 0.6625, 0.0001], ["Ga", 0.8337, 0.1632, 0.9992], ["N", 0.1685, 0.6659, 0.0142], ["N", 0.3372, 0.0002, 0.013], ["N", 0.169, 0.1663, 0.0139], ["N", 0.3328, 0.4986, 0.0151], ["N", 0.5036, 0.8329, 0.0144], ["N", 0.5059, 0.331, 0.0134], ["N", 0.6673, 0.6583, 0.0152], ["N", 0.833, 0.9958, 0.0147], ["N", 0.6694, 0.1641, 0.0144], ["N", 0.842, 0.5007, 0.0138], ["N", 0.0031, 0.8311, 0.0135], ["N", 0.0001, 0.3303, 0.0137], ["Ga", 0.1666, 0.6662, 0.0568], ["Ga", 0.3342, 0.0002, 0.0562], ["Ga", 0.1692, 0.1688, 0.0578], ["Ga", 0.3337, 0.5004, 0.0574], ["Ga", 0.5, 0.8336, 0.0572], ["Ga", 0.5015, 0.3333, 0.0564], ["Ga", 0.6665, 0.665, 0.0574], ["Ga", 0.8316, 1.0, 0.058], ["Ga", 0.6666, 0.1664, 0.0568], ["Ga", 0.8344, 0.4994, 0.0568], ["Ga", 0.0005, 0.8309, 0.0576], ["Ga", 0.9998, 0.3333, 0.0567], ["N", 0.0, 0.5, 0.0712], ["N", 0.1667, 0.8333, 0.0712], ["N", 0.0, 0.0, 0.0712], ["N", 0.1667, 0.3333, 0.0712], ["N", 0.3333, 0.6667, 0.0712], ["N", 0.3333, 0.1667, 0.0712], ["N", 0.5, 0.5, 0.0712], ["N", 0.6667, 0.8333, 0.0712], ["N", 0.5, 0.0, 0.0712], ["N", 0.6667, 0.3333, 0.0712], ["N", 0.8333, 0.6667, 0.0712], ["N", 0.8333, 0.1667, 0.0712], ["Ga", 0.0, 0.5, 0.1142], ["Ga", 0.1667, 0.8333, 0.1142], ["Ga", 0.0, 0.0, 0.1142], ["Ga", 0.1667, 0.3333, 0.1142], ["Ga", 0.3333, 0.6667, 0.1142], ["Ga", 0.3333, 0.1667, 0.1142], ["Ga", 0.5, 0.5, 0.1142], ["Ga", 0.6667, 0.8333, 0.1142], ["Ga", 0.5, 0.0, 0.1142], ["Ga", 0.6667, 0.3333, 0.1142], ["Ga", 0.8333, 0.6667, 0.1142], ["Ga", 0.8333, 0.1667, 0.1142], ["N", 0.1667, 0.6667, 0.1282], ["N", 0.3333, 1.0, 0.1282], ["N", 0.1667, 0.1667, 0.1282], ["N", 0.3333, 0.5, 0.1282], ["N", 0.5, 0.8333, 0.1282], ["N", 0.5, 0.3333, 0.1282], ["N", 0.6667, 0.6667, 0.1282], ["N", 0.8333, 1.0, 0.1282], ["N", 0.6667, 0.1667, 0.1282], ["N", 0.8333, 0.5, 0.1282], ["N", 0.0, 0.8333, 0.1282], ["N", 1.0, 0.3333, 0.1282], ["Ga", 0.1667, 0.6667, 0.1713], ["Ga", 0.3333, 1.0, 0.1713], ["Ga", 0.1667, 0.1667, 0.1713], ["Ga", 0.3333, 0.5, 0.1713], ["Ga", 0.5, 0.8333, 0.1713], ["Ga", 0.5, 0.3333, 0.1713], ["Ga", 0.6667, 0.6667, 0.1713], ["Ga", 0.8333, 1.0, 0.1713], ["Ga", 0.6667, 0.1667, 0.1713], ["Ga", 0.8333, 0.5, 0.1713], ["Ga", 0.0, 0.8333, 0.1713], ["Ga", 1.0, 0.3333, 0.1713], ["N", 0.0, 0.5, 0.1853], ["N", 0.1667, 0.8333, 0.1853], ["N", 0.0, 0.0, 0.1853], ["N", 0.1667, 0.3333, 0.1853], ["N", 0.3333, 0.6667, 0.1853], ["N", 0.3333, 0.1667, 0.1853], ["N", 0.5, 0.5, 0.1853], ["N", 0.6667, 0.8333, 0.1853], ["N", 0.5, 0.0, 0.1853], ["N", 0.6667, 0.3333, 0.1853], ["N", 0.8333, 0.6667, 0.1853], ["N", 0.8333, 0.1667, 0.1853], ["Ga", 0.0, 0.5, 0.2283], ["Ga", 0.1667, 0.8333, 0.2283], ["Ga", 0.0, 0.0, 0.2283], ["Ga", 0.1667, 0.3333, 0.2283], ["Ga", 0.3333, 0.6667, 0.2283], ["Ga", 0.3333, 0.1667, 0.2283], ["Ga", 0.5, 0.5, 0.2283], ["Ga", 0.6667, 0.8333, 0.2283], ["Ga", 0.5, 0.0, 0.2283], ["Ga", 0.6667, 0.3333, 0.2283], ["Ga", 0.8333, 0.6667, 0.2283], ["Ga", 0.8333, 0.1667, 0.2283], ["N", 0.1667, 0.6667, 0.2424], ["N", 0.3333, 1.0, 0.2424], ["N", 0.1667, 0.1667, 0.2424], ["N", 0.3333, 0.5, 0.2424], ["N", 0.5, 0.8333, 0.2424], ["N", 0.5, 0.3333, 0.2424], ["N", 0.6667, 0.6667, 0.2424], ["N", 0.8333, 1.0, 0.2424], ["N", 0.6667, 0.1667, 0.2424], ["N", 0.8333, 0.5, 0.2424], ["N", 0.0, 0.8333, 0.2424], ["N", 1.0, 0.3333, 0.2424], ["H", 0.3333, 1.0, 0.2648], ["H", 0.1667, 0.1667, 0.2648], ["H", 0.3333, 0.5, 0.2648], ["H", 0.5, 0.8333, 0.2648], ["H", 0.6667, 0.6667, 0.2648], ["H", 0.6667, 0.1667, 0.2648], ["H", 0.8333, 0.5, 0.2648], ["H", 0.0, 0.8333, 0.2648], ["H", 1.0, 0.3333, 0.2648], ["Sm", 0.1981, 0.1627, 0.7515], ["O", 0.5455, 0.6455, 0.8472], ["O", 0.1389, 0.2924, 0.7786], ["Sm", 0.8496, 0.4491, 0.687], ["O", 0.4649, 0.8404, 0.8375], ["O", 0.1128, 0.2684, 0.6551], ["O", 0.3861, 0.812, 0.7141], ["O", 0.251, 0.9288, 0.8252], ["O", 0.3585, 0.4204, 0.7376], ["O", 0.7121, 0.3297, 0.9596], ["Sm", 0.6283, 0.0229, 0.8667], ["Sm", 0.8262, 0.8807, 0.7433], ["O", 0.6561, 0.4515, 0.7061], ["O", 0.151, 0.5632, 0.7713], ["Sm", 0.232, 0.9749, 0.8715], ["O", 0.9964, 0.8227, 0.8621], ["Al", 0.0504, 0.4911, 0.8041], ["Sm", 0.2173, 0.679, 0.6789], ["O", 0.4914, 0.0214, 0.6578], ["O", 0.0879, 0.1007, 0.8369], ["O", 0.1531, 0.8405, 0.6586], ["O", 0.4816, 0.4988, 0.6592], ["Sm", 0.6087, 0.3252, 0.8711], ["O", 0.7818, 0.8167, 0.9043], ["Sm", 0.9404, 0.0824, 0.6812], ["Sm", 0.0161, 0.6451, 0.7505], ["O", 0.5319, 0.3988, 0.9096], ["O", 0.2858, 0.4041, 0.8443], ["O", 0.3847, 0.0298, 0.9043], ["Sm", 0.5166, 0.1886, 0.9369], ["O", 0.796, 0.0385, 0.7179], ["O", 0.7607, 0.5202, 0.849], ["Sm", 0.9484, 0.1312, 0.8049], ["O", 0.8447, 0.1157, 0.9], ["O", 0.4808, 0.9961, 0.7774], ["Sm", 0.6238, 0.8094, 0.8103], ["O", 0.6487, 0.3111, 0.7776], ["O", 0.1685, 0.5807, 0.8348], ["Sm", 0.3538, 0.4415, 0.7972], ["O", 0.8663, 0.6999, 0.7626], ["Al", 0.2027, 0.5101, 0.9451], ["O", 0.9844, 0.6139, 0.8066], ["Sm", 0.7515, 0.5406, 0.7992], ["O", 0.427, 0.6807, 0.7846], ["Sm", 0.3561, 0.6214, 0.8655], ["Sm", 0.0345, 0.863, 0.8045], ["Sm", 0.8573, 0.3025, 0.9262], ["O", 0.1836, 0.8485, 0.766], ["O", 0.5675, 0.5292, 0.7825], ["Sm", 0.3483, 0.8417, 0.9278], ["O", 0.6633, 0.207, 0.9017], ["O", 0.6219, 0.734, 0.7206], ["Al", 0.2424, 0.2363, 0.8542], ["O", 0.2624, 0.5028, 0.9096], ["O", 0.3854, 0.2069, 0.8512], ["Sm", 0.6016, 0.9455, 0.6858], ["O", 0.8535, 0.6629, 0.6585], ["O", 0.3922, 0.7116, 0.6552], ["O", 0.7965, 0.1322, 0.6589], ["O", 0.0128, 0.0018, 0.7741], ["O", 0.1, 0.2109, 0.7145], ["Sm", 0.6988, 0.9546, 0.9325], ["Sm", 0.0055, 0.618, 0.8604], ["Sm", 0.947, 0.0207, 0.8784], ["O", 0.3625, 0.2447, 0.7849], ["Sm", 0.6532, 0.6218, 0.9357], ["O", 0.9235, 0.3165, 0.8], ["O", 0.6161, 0.1772, 0.8406], ["O", 0.0219, 0.6723, 0.704], ["O", 0.3664, 0.167, 0.7228], ["O", 0.8343, 0.6524, 0.9595], ["Sm", 0.3075, 0.7852, 0.8013], ["O", 0.4741, 0.4892, 0.9607], ["Al", 0.0014, 0.7869, 0.6796], ["O", 0.8042, 0.7626, 0.8155], ["Sm", 0.5333, 0.3764, 0.7466], ["O", 0.0358, 0.4993, 0.9558], ["O", 0.6871, 0.34, 0.6548], ["Sm", 0.5067, 0.2038, 0.6808], ["O", 0.5163, 0.9991, 0.9582], ["Sm", 0.3133, 0.3255, 0.9273], ["O", 0.1668, 0.75, 0.8947], ["O", 0.5186, 0.8472, 0.9014], ["Sm", 0.4126, 0.6454, 0.7366], ["Sm", 0.0837, 0.3765, 0.7395], ["O", 0.9439, 0.8864, 0.6991], ["O", 0.8324, 0.1426, 0.9598], ["Sm", 0.002, 0.6624, 0.9329], ["Sm", 0.4595, 0.1424, 0.8083], ["O", 0.1731, 0.3499, 0.9599], ["O", 0.5851, 0.112, 0.7171], ["O", 0.0247, 0.5088, 0.6569], ["O", 0.3348, 0.1834, 0.9587], ["Sm", 0.7192, 0.1663, 0.7558], ["O", 0.1717, 0.8228, 0.9584], ["O", 0.7855, 0.9819, 0.8439], ["O", 0.3313, 0.199, 0.6583], ["O", 0.8933, 0.3839, 0.7318], ["Sm", 0.3722, 0.9748, 0.737], ["Sm", 0.7519, 0.7068, 0.861], ["O", 0.2241, 0.5181, 0.7065], ["O", 0.9037, 0.4968, 0.8996], ["O", 0.7067, 0.8456, 0.6592], ["O", 0.3253, 0.669, 0.9605], ["Sm", 0.2856, 0.3533, 0.6848], ["Sm", 0.6661, 0.6441, 0.6821], ["O", 0.7558, 0.9928, 0.7787], ["O", 0.1805, 0.1626, 0.8909], ["O", 0.6695, 0.7963, 0.9625]]}, "structure_after_r2scan": {"lattice_angstrom": [[9.567, 5.524, 0.0], [-9.567, 5.524, 0.0], [0.0, 0.0, 45.497]], "sites_fractional": [["Ga", 0.0052, 0.5051, 0.6151], ["Ga", 0.1685, 0.842, 0.6168], ["Ga", 0.0007, 0.0041, 0.6068], ["Ga", 0.1555, 0.3305, 0.6162], ["Ga", 0.3498, 0.6755, 0.6162], ["Ga", 0.3281, 0.17, 0.6167], ["Ga", 0.4924, 0.4951, 0.6172], ["Ga", 0.6716, 0.8413, 0.6177], ["Ga", 0.4978, 0.0052, 0.6163], ["Ga", 0.6683, 0.3384, 0.6131], ["Ga", 0.8342, 0.6658, 0.6154], ["Ga", 0.8271, 0.1749, 0.6187], ["N", 0.1766, 0.6768, 0.6033], ["N", 0.3309, 0.0052, 0.602], ["N", 0.1664, 0.1707, 0.6003], ["N", 0.3277, 0.4978, 0.6028], ["N", 0.51, 0.8446, 0.6016], ["N", 0.497, 0.3344, 0.6016], ["N", 0.6645, 0.6674, 0.6041], ["N", 0.8353, 0.0088, 0.6023], ["N", 0.6639, 0.1689, 0.6013], ["N", 0.8385, 0.5055, 0.6008], ["N", 0.9987, 0.8348, 0.6015], ["N", 0.9938, 0.3339, 0.6015], ["Ga", 0.1688, 0.6682, 0.5603], ["Ga", 0.3335, 0.0009, 0.5597], ["Ga", 0.1695, 0.1696, 0.5581], ["Ga", 0.3325, 0.4996, 0.56], ["Ga", 0.5013, 0.8353, 0.5595], ["Ga", 0.4993, 0.3335, 0.5595], ["Ga", 0.6656, 0.6664, 0.5605], ["Ga", 0.8307, 0.0015, 0.5591], ["Ga", 0.6664, 0.1662, 0.5594], ["Ga", 0.8343, 0.5004, 0.5588], ["Ga", 0.0002, 0.8314, 0.5584], ["Ga", 0.9986, 0.3327, 0.5596], ["N", 0.0, 0.5, 0.5455], ["N", 0.1667, 0.8333, 0.5455], ["N", 0.0, 0.0, 0.5455], ["N", 0.1667, 0.3333, 0.5455], ["N", 0.3333, 0.6667, 0.5455], ["N", 0.3333, 0.1667, 0.5455], ["N", 0.5, 0.5, 0.5455], ["N", 0.6667, 0.8333, 0.5455], ["N", 0.5, 0.0, 0.5455], ["N", 0.6667, 0.3333, 0.5455], ["N", 0.8333, 0.6667, 0.5455], ["N", 0.8333, 0.1667, 0.5455], ["Ga", 0.0, 0.5, 0.5025], ["Ga", 0.1667, 0.8333, 0.5025], ["Ga", 0.0, 0.0, 0.5025], ["Ga", 0.1667, 0.3333, 0.5025], ["Ga", 0.3333, 0.6667, 0.5025], ["Ga", 0.3333, 0.1667, 0.5025], ["Ga", 0.5, 0.5, 0.5025], ["Ga", 0.6667, 0.8333, 0.5025], ["Ga", 0.5, 0.0, 0.5025], ["Ga", 0.6667, 0.3333, 0.5025], ["Ga", 0.8333, 0.6667, 0.5025], ["Ga", 0.8333, 0.1667, 0.5025], ["N", 0.1667, 0.6667, 0.4884], ["N", 0.3333, 1.0, 0.4884], ["N", 0.1667, 0.1667, 0.4884], ["N", 0.3333, 0.5, 0.4884], ["N", 0.5, 0.8333, 0.4884], ["N", 0.5, 0.3333, 0.4884], ["N", 0.6667, 0.6667, 0.4884], ["N", 0.8333, 1.0, 0.4884], ["N", 0.6667, 0.1667, 0.4884], ["N", 0.8333, 0.5, 0.4884], ["N", 0.0, 0.8333, 0.4884], ["N", 1.0, 0.3333, 0.4884], ["Ga", 0.1667, 0.6667, 0.4454], ["Ga", 0.3333, 1.0, 0.4454], ["Ga", 0.1667, 0.1667, 0.4454], ["Ga", 0.3333, 0.5, 0.4454], ["Ga", 0.5, 0.8333, 0.4454], ["Ga", 0.5, 0.3333, 0.4454], ["Ga", 0.6667, 0.6667, 0.4454], ["Ga", 0.8333, 1.0, 0.4454], ["Ga", 0.6667, 0.1667, 0.4454], ["Ga", 0.8333, 0.5, 0.4454], ["Ga", 0.0, 0.8333, 0.4454], ["Ga", 1.0, 0.3333, 0.4454], ["N", 0.0, 0.5, 0.4314], ["N", 0.1667, 0.8333, 0.4314], ["N", 0.0, 0.0, 0.4314], ["N", 0.1667, 0.3333, 0.4314], ["N", 0.3333, 0.6667, 0.4314], ["N", 0.3333, 0.1667, 0.4314], ["N", 0.5, 0.5, 0.4314], ["N", 0.6667, 0.8333, 0.4314], ["N", 0.5, 0.0, 0.4314], ["N", 0.6667, 0.3333, 0.4314], ["N", 0.8333, 0.6667, 0.4314], ["N", 0.8333, 0.1667, 0.4314], ["Ga", 0.0, 0.5, 0.3883], ["Ga", 0.1667, 0.8333, 0.3883], ["Ga", 0.0, 0.0, 0.3883], ["Ga", 0.1667, 0.3333, 0.3883], ["Ga", 0.3333, 0.6667, 0.3883], ["Ga", 0.3333, 0.1667, 0.3883], ["Ga", 0.5, 0.5, 0.3883], ["Ga", 0.6667, 0.8333, 0.3883], ["Ga", 0.5, 0.0, 0.3883], ["Ga", 0.6667, 0.3333, 0.3883], ["Ga", 0.8333, 0.6667, 0.3883], ["Ga", 0.8333, 0.1667, 0.3883], ["N", 0.1667, 0.6667, 0.3743], ["N", 0.3333, 1.0, 0.3743], ["N", 0.1667, 0.1667, 0.3743], ["N", 0.3333, 0.5, 0.3743], ["N", 0.5, 0.8333, 0.3743], ["N", 0.5, 0.3333, 0.3743], ["N", 0.6667, 0.6667, 0.3743], ["N", 0.8333, 1.0, 0.3743], ["N", 0.6667, 0.1667, 0.3743], ["N", 0.8333, 0.5, 0.3743], ["N", 0.0, 0.8333, 0.3743], ["N", 1.0, 0.3333, 0.3743], ["H", 0.3333, 1.0, 0.3519], ["H", 0.1667, 0.1667, 0.3519], ["H", 0.3333, 0.5, 0.3519], ["H", 0.5, 0.8333, 0.3519], ["H", 0.6667, 0.6667, 0.3519], ["H", 0.6667, 0.1667, 0.3519], ["H", 0.8333, 0.5, 0.3519], ["H", 0.0, 0.8333, 0.3519], ["H", 1.0, 0.3333, 0.3519], ["Ga", 0.0026, 0.5008, 0.9992], ["Ga", 0.1727, 0.8326, 0.9968], ["Ga", 0.9987, 0.9967, 0.0077], ["Ga", 0.1639, 0.3309, 0.001], ["Ga", 0.334, 0.6634, 0.0035], ["Ga", 0.3318, 0.1672, 0.9984], ["Ga", 0.4922, 0.4908, 0.0018], ["Ga", 0.6641, 0.8221, 0.004], ["Ga", 0.504, 0.9918, 0.001], ["Ga", 0.6717, 0.3321, 0.9997], ["Ga", 0.8347, 0.6617, 0.0018], ["Ga", 0.8323, 0.1643, 0.0008], ["N", 0.1658, 0.6673, 0.0145], ["N", 0.336, 0.9998, 0.0124], ["N", 0.166, 0.165, 0.0143], ["N", 0.3293, 0.494, 0.0163], ["N", 0.5007, 0.8283, 0.0163], ["N", 0.5008, 0.3272, 0.0142], ["N", 0.6655, 0.6551, 0.0159], ["N", 0.8318, 0.9954, 0.0155], ["N", 0.6656, 0.1621, 0.0149], ["N", 0.8372, 0.4968, 0.0147], ["N", 0.0047, 0.832, 0.0137], ["N", 0.9985, 0.3325, 0.0145], ["Ga", 0.1656, 0.6667, 0.0569], ["Ga", 0.3335, 1.0, 0.0559], ["Ga", 0.169, 0.1687, 0.0578], ["Ga", 0.3331, 0.4994, 0.058], ["Ga", 0.4996, 0.8332, 0.0583], ["Ga", 0.5007, 0.3324, 0.0567], ["Ga", 0.6662, 0.6641, 0.0579], ["Ga", 0.832, 0.0003, 0.0584], ["Ga", 0.6661, 0.1665, 0.0571], ["Ga", 0.8339, 0.4985, 0.0571], ["Ga", 0.0012, 0.8313, 0.0575], ["Ga", 0.9999, 0.3342, 0.0569], ["N", 0.0, 0.5, 0.0712], ["N", 0.1667, 0.8333, 0.0712], ["N", 0.0, 0.0, 0.0712], ["N", 0.1667, 0.3333, 0.0712], ["N", 0.3333, 0.6667, 0.0712], ["N", 0.3333, 0.1667, 0.0712], ["N", 0.5, 0.5, 0.0712], ["N", 0.6667, 0.8333, 0.0712], ["N", 0.5, 0.0, 0.0712], ["N", 0.6667, 0.3333, 0.0712], ["N", 0.8333, 0.6667, 0.0712], ["N", 0.8333, 0.1667, 0.0712], ["Ga", 0.0, 0.5, 0.1142], ["Ga", 0.1667, 0.8333, 0.1142], ["Ga", 0.0, 0.0, 0.1142], ["Ga", 0.1667, 0.3333, 0.1142], ["Ga", 0.3333, 0.6667, 0.1142], ["Ga", 0.3333, 0.1667, 0.1142], ["Ga", 0.5, 0.5, 0.1142], ["Ga", 0.6667, 0.8333, 0.1142], ["Ga", 0.5, 0.0, 0.1142], ["Ga", 0.6667, 0.3333, 0.1142], ["Ga", 0.8333, 0.6667, 0.1142], ["Ga", 0.8333, 0.1667, 0.1142], ["N", 0.1667, 0.6667, 0.1282], ["N", 0.3333, 1.0, 0.1282], ["N", 0.1667, 0.1667, 0.1282], ["N", 0.3333, 0.5, 0.1282], ["N", 0.5, 0.8333, 0.1282], ["N", 0.5, 0.3333, 0.1282], ["N", 0.6667, 0.6667, 0.1282], ["N", 0.8333, 1.0, 0.1282], ["N", 0.6667, 0.1667, 0.1282], ["N", 0.8333, 0.5, 0.1282], ["N", 0.0, 0.8333, 0.1282], ["N", 1.0, 0.3333, 0.1282], ["Ga", 0.1667, 0.6667, 0.1713], ["Ga", 0.3333, 1.0, 0.1713], ["Ga", 0.1667, 0.1667, 0.1713], ["Ga", 0.3333, 0.5, 0.1713], ["Ga", 0.5, 0.8333, 0.1713], ["Ga", 0.5, 0.3333, 0.1713], ["Ga", 0.6667, 0.6667, 0.1713], ["Ga", 0.8333, 1.0, 0.1713], ["Ga", 0.6667, 0.1667, 0.1713], ["Ga", 0.8333, 0.5, 0.1713], ["Ga", 0.0, 0.8333, 0.1713], ["Ga", 1.0, 0.3333, 0.1713], ["N", 0.0, 0.5, 0.1853], ["N", 0.1667, 0.8333, 0.1853], ["N", 0.0, 0.0, 0.1853], ["N", 0.1667, 0.3333, 0.1853], ["N", 0.3333, 0.6667, 0.1853], ["N", 0.3333, 0.1667, 0.1853], ["N", 0.5, 0.5, 0.1853], ["N", 0.6667, 0.8333, 0.1853], ["N", 0.5, 0.0, 0.1853], ["N", 0.6667, 0.3333, 0.1853], ["N", 0.8333, 0.6667, 0.1853], ["N", 0.8333, 0.1667, 0.1853], ["Ga", 0.0, 0.5, 0.2283], ["Ga", 0.1667, 0.8333, 0.2283], ["Ga", 0.0, 0.0, 0.2283], ["Ga", 0.1667, 0.3333, 0.2283], ["Ga", 0.3333, 0.6667, 0.2283], ["Ga", 0.3333, 0.1667, 0.2283], ["Ga", 0.5, 0.5, 0.2283], ["Ga", 0.6667, 0.8333, 0.2283], ["Ga", 0.5, 0.0, 0.2283], ["Ga", 0.6667, 0.3333, 0.2283], ["Ga", 0.8333, 0.6667, 0.2283], ["Ga", 0.8333, 0.1667, 0.2283], ["N", 0.1667, 0.6667, 0.2424], ["N", 0.3333, 1.0, 0.2424], ["N", 0.1667, 0.1667, 0.2424], ["N", 0.3333, 0.5, 0.2424], ["N", 0.5, 0.8333, 0.2424], ["N", 0.5, 0.3333, 0.2424], ["N", 0.6667, 0.6667, 0.2424], ["N", 0.8333, 1.0, 0.2424], ["N", 0.6667, 0.1667, 0.2424], ["N", 0.8333, 0.5, 0.2424], ["N", 0.0, 0.8333, 0.2424], ["N", 1.0, 0.3333, 0.2424], ["H", 0.3333, 1.0, 0.2648], ["H", 0.1667, 0.1667, 0.2648], ["H", 0.3333, 0.5, 0.2648], ["H", 0.5, 0.8333, 0.2648], ["H", 0.6667, 0.6667, 0.2648], ["H", 0.6667, 0.1667, 0.2648], ["H", 0.8333, 0.5, 0.2648], ["H", 0.0, 0.8333, 0.2648], ["H", 1.0, 0.3333, 0.2648], ["Sm", 0.1975, 0.1724, 0.7545], ["O", 0.5105, 0.6191, 0.8415], ["O", 0.1369, 0.3074, 0.7818], ["Sm", 0.8458, 0.442, 0.6849], ["O", 0.4546, 0.845, 0.8383], ["O", 0.1091, 0.2752, 0.6542], ["O", 0.375, 0.8171, 0.7132], ["O", 0.2394, 0.9305, 0.8261], ["O", 0.3433, 0.4199, 0.7379], ["O", 0.6892, 0.3253, 0.9599], ["Sm", 0.6158, 0.0225, 0.8693], ["Sm", 0.8185, 0.8902, 0.7426], ["O", 0.6688, 0.4772, 0.7058], ["O", 0.1428, 0.574, 0.769], ["Sm", 0.233, 0.9658, 0.8734], ["O", 0.9925, 0.8073, 0.8767], ["Al", 0.0402, 0.4927, 0.8009], ["Sm", 0.2174, 0.6845, 0.6765], ["O", 0.4788, 0.0139, 0.656], ["O", 0.0849, 0.0844, 0.8376], ["O", 0.1482, 0.8484, 0.6569], ["O", 0.4782, 0.4838, 0.6575], ["Sm", 0.6074, 0.3317, 0.8753], ["O", 0.7909, 0.8188, 0.9097], ["Sm", 0.9343, 0.0844, 0.6786], ["Sm", 0.9937, 0.6452, 0.7488], ["O", 0.5352, 0.4713, 0.9009], ["O", 0.2556, 0.3859, 0.8495], ["O", 0.4044, 0.0013, 0.9022], ["Sm", 0.4924, 0.1429, 0.9411], ["O", 0.7955, 0.0587, 0.7174], ["O", 0.75, 0.5208, 0.8503], ["Sm", 0.9389, 0.1404, 0.8077], ["O", 0.8482, 0.1222, 0.901], ["O", 0.4692, 0.0014, 0.776], ["Sm", 0.6182, 0.814, 0.8104], ["O", 0.6399, 0.3217, 0.7786], ["O", 0.1559, 0.5666, 0.8316], ["Sm", 0.3522, 0.4583, 0.8021], ["O", 0.8579, 0.7187, 0.7658], ["Al", 0.1829, 0.5009, 0.9486], ["O", 0.975, 0.6145, 0.8058], ["Sm", 0.7365, 0.5468, 0.8012], ["O", 0.4155, 0.6886, 0.7852], ["Sm", 0.332, 0.6158, 0.8664], ["Sm", 0.0237, 0.8718, 0.8049], ["Sm", 0.8589, 0.3131, 0.928], ["O", 0.1673, 0.8618, 0.7653], ["O", 0.5679, 0.5645, 0.7791], ["Sm", 0.3451, 0.7966, 0.9268], ["O", 0.6555, 0.2046, 0.9056], ["O", 0.6106, 0.7535, 0.7169], ["Al", 0.2332, 0.2238, 0.8559], ["O", 0.2403, 0.5094, 0.9126], ["O", 0.3838, 0.207, 0.8542], ["Sm", 0.5939, 0.9444, 0.6868], ["O", 0.8534, 0.668, 0.6559], ["O", 0.404, 0.7069, 0.6547], ["O", 0.7961, 0.1575, 0.6584], ["O", 0.9986, 0.0153, 0.7758], ["O", 0.0897, 0.2024, 0.7151], ["Sm", 0.7023, 0.9551, 0.9339], ["Sm", 0.9908, 0.6085, 0.8592], ["Sm", 0.9416, 0.0083, 0.8799], ["O", 0.3684, 0.2669, 0.7883], ["Sm", 0.654, 0.6193, 0.9395], ["O", 0.9092, 0.3224, 0.7939], ["O", 0.6265, 0.193, 0.842], ["O", 0.0189, 0.6757, 0.7015], ["O", 0.3623, 0.1894, 0.7202], ["O", 0.8464, 0.6571, 0.962], ["Sm", 0.2915, 0.7874, 0.7998], ["O", 0.4654, 0.4729, 0.9624], ["Al", 0.9958, 0.7884, 0.6779], ["O", 0.8005, 0.7663, 0.8238], ["Sm", 0.5354, 0.3948, 0.7455], ["O", 0.029, 0.5075, 0.9575], ["O", 0.676, 0.3528, 0.6523], ["Sm", 0.4966, 0.205, 0.678], ["O", 0.5114, 0.9694, 0.9603], ["Sm", 0.3113, 0.337, 0.9259], ["O", 0.1814, 0.7286, 0.8904], ["O", 0.5234, 0.8113, 0.9002], ["Sm", 0.4009, 0.6469, 0.7374], ["Sm", 0.0668, 0.3711, 0.7395], ["O", 0.9319, 0.8801, 0.698], ["O", 0.8296, 0.1471, 0.9617], ["Sm", 0.998, 0.7072, 0.9262], ["Sm", 0.4597, 0.1496, 0.8098], ["O", 0.1586, 0.3405, 0.9607], ["O", 0.5756, 0.1197, 0.7155], ["O", 0.024, 0.5092, 0.6544], ["O", 0.3214, 0.178, 0.9582], ["Sm", 0.7128, 0.1749, 0.7563], ["O", 0.1807, 0.8319, 0.9564], ["O", 0.7775, 0.9878, 0.8453], ["O", 0.3081, 0.182, 0.6561], ["O", 0.8794, 0.3932, 0.732], ["Sm", 0.3557, 0.9826, 0.735], ["Sm", 0.6992, 0.6799, 0.8677], ["O", 0.2102, 0.5154, 0.7054], ["O", 0.8814, 0.5031, 0.9011], ["O", 0.7194, 0.8675, 0.657], ["O", 0.3211, 0.6491, 0.964], ["Sm", 0.2819, 0.3481, 0.686], ["Sm", 0.6625, 0.6528, 0.6795], ["O", 0.7479, 0.0016, 0.779], ["O", 0.1797, 0.1508, 0.8927], ["O", 0.6648, 0.7949, 0.9653]]}, "definitions": "The barrier for holes is the channel's valence edge less the insulator's, and that for electrons is the insulator's conduction edge less the channel's. By our own rule, the glass's valence edge passes over one filled level for every 20 anions, which in oxides usually puts it 0.2 to 0.7 eV under the highest, and with nitrogen can put it further. Its conduction edge passes over up to as many empty levels that are spread over fewer than ten atoms.", "run_times": ["r²SCAN and HSE06 on the channel's crystal in our DFT code (4 atoms): 11 s on 16 vCPUs (Intel Xeon).", "melt, quench and vibrations of the glass with PET-MAD, 6 runs (100 atoms): 1,375 to 1,920 s each on 4 vCPUs (AMD EPYC).", "r²SCAN relaxation of the glass in our DFT code, 6 runs (100 atoms): 152 to 867 s each on 16 vCPUs (AMD EPYC).", "levels of the glass in our DFT code, once with HSE06 and twice with dielectric-dependent PBE0, 6 runs (100 atoms): 236 to 836 s each on 16 vCPUs (AMD EPYC, Intel Xeon).", "melt and quench of the insulator on the channel with PET-MAD, 10 runs (277 atoms): 708 to 2,020 s each on 16 vCPUs (AMD EPYC, Intel Xeon).", "r²SCAN relaxation of the stack in our DFT code, 10 runs (367 atoms): 465 to 1,003 s each on 16 vCPUs (AMD EPYC, Intel Xeon)."]}